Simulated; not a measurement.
{"formula": "BaNdMn2O5", "space_group": "P4/mmm", "property": "shifts of the vibrations at Γ with pressure", "method": {"name": "harmonic modes at Γ, from force constants by displacements in r²SCAN+U, in cells with 2% less and more volume, with the shape and atoms relaxed, in the same magnetic order", "program": "Our DFT code, with our own scripts for the modes and their slopes", "known_error": "In our only test on a metal, Sb, the slope was nearly twice the measured one, while in 14 insulators without moments, half of 62 measured slopes, all under 10 cm⁻¹ per GPa, were met within 0.4."}, "notes": ["A Grüneisen parameter is −d ln ν/d ln V, and a slope is that times the frequency over the bulk modulus, both at zero pressure and 0 K.", "In our tests, two codes' Grüneisen parameters differed by up to 0.15 for lines above 170 cm⁻¹, and mostly by up to 0.4 for those from 90 to 150, and none under 90 was compared. For a line near 90 cm⁻¹ that pressure softens fast, they were −5.9 and −4.4.", "In our tests on 20 non-magnetic metals in r²SCAN, 1.5 times the k-points along each axis changed the highest line's Grüneisen parameter by 3% or less in 18, and by 10 and 14% in the other two.", "The k-points can move a metal's low modes far: in our tests a denser mesh raised one by half in one metal, and made a large imaginary one real in another.", "Our tests of these vibrations against measurement had no crystal with a partly filled 4f shell in the core.", "The remaining notes are on the crystal's structure and ground state.", "Nd is calculated as trivalent, with its 4f electrons held in the core, so their moment and levels are left out. Its PAW file is pslibrary's, regenerated with an added f projector that was set by agreement with VASP.", "r²SCAN+U can choose the wrong magnetic order, or give one to a crystal that really has none."], "caution": "Some of these results are doubtful; see the notes after them.", "values": {"highest_mode_slope_cm-1_per_GPa": 7.8, "highest_mode_gruneisen_parameter": 1.76, "least_gruneisen_parameter_of_modes_from_50_cm-1": 0.45, "modes": [{"frequency_cm-1": 85, "symmetry": "Eu", "allowed_in": "infrared", "gruneisen_parameter": 2.2, "slope_cm-1_per_GPa": 1.5, "kinetic_energy_and_motion": "Ba 65%, Nd 30%"}, {"frequency_cm-1": 105, "symmetry": "A2u", "allowed_in": "infrared", "gruneisen_parameter": 4.6, "slope_cm-1_per_GPa": 3.9, "kinetic_energy_and_motion": "Ba 66%, O 19%"}, {"frequency_cm-1": 158, "symmetry": "Eg", "allowed_in": "Raman", "gruneisen_parameter": 1.3, "slope_cm-1_per_GPa": 1.6, "kinetic_energy_and_motion": "Mn 72%, O 28%"}, {"frequency_cm-1": 164, "symmetry": "Eu", "allowed_in": "infrared", "gruneisen_parameter": 1.9, "slope_cm-1_per_GPa": 2.5, "kinetic_energy_and_motion": "Nd 38%, Mn 33%, O 23%"}, {"frequency_cm-1": 178, "symmetry": "B2u", "allowed_in": "neither Raman nor infrared", "gruneisen_parameter": 3.46, "slope_cm-1_per_GPa": 4.9, "kinetic_energy_and_motion": "O 100%"}, {"frequency_cm-1": 197, "symmetry": "A2u", "allowed_in": "infrared", "gruneisen_parameter": 0.9, "slope_cm-1_per_GPa": 1.4, "kinetic_energy_and_motion": "Nd 61%, Mn 29%"}, {"frequency_cm-1": 237, "symmetry": "Eu", "allowed_in": "infrared", "gruneisen_parameter": 1.26, "slope_cm-1_per_GPa": 2.4, "kinetic_energy_and_motion": "O 92%"}, {"frequency_cm-1": 247, "symmetry": "A1g", "allowed_in": "Raman", "gruneisen_parameter": 1.58, "slope_cm-1_per_GPa": 3.1, "kinetic_energy_and_motion": "Mn 89%"}, {"frequency_cm-1": 300, "symmetry": "A2u", "allowed_in": "infrared", "gruneisen_parameter": 0.93, "slope_cm-1_per_GPa": 2.2, "kinetic_energy_and_motion": "O 65%, Mn 29%"}, {"frequency_cm-1": 322, "symmetry": "B1g", "allowed_in": "Raman", "gruneisen_parameter": 1.41, "slope_cm-1_per_GPa": 3.6, "kinetic_energy_and_motion": "O 100%"}, {"frequency_cm-1": 335, "symmetry": "Eu", "allowed_in": "infrared", "gruneisen_parameter": 1.24, "slope_cm-1_per_GPa": 3.3, "kinetic_energy_and_motion": "O 73%, Mn 26%"}, {"frequency_cm-1": 369, "symmetry": "Eg", "allowed_in": "Raman", "gruneisen_parameter": 1.42, "slope_cm-1_per_GPa": 4.1, "kinetic_energy_and_motion": "O 81%, Mn 19%"}, {"frequency_cm-1": 431, "symmetry": "A1g", "allowed_in": "Raman", "gruneisen_parameter": 0.45, "slope_cm-1_per_GPa": 1.5, "kinetic_energy_and_motion": "O 89%"}, {"frequency_cm-1": 511, "symmetry": "Eg", "allowed_in": "Raman", "gruneisen_parameter": 1.81, "slope_cm-1_per_GPa": 7.3, "kinetic_energy_and_motion": "O 92%; stretches Mn–O"}, {"frequency_cm-1": 514, "symmetry": "Eu", "allowed_in": "infrared", "gruneisen_parameter": 1.8, "slope_cm-1_per_GPa": 7.3, "kinetic_energy_and_motion": "O 91%; stretches Mn–O"}, {"frequency_cm-1": 558, "symmetry": "A2u", "allowed_in": "infrared", "gruneisen_parameter": 1.76, "slope_cm-1_per_GPa": 7.8, "kinetic_energy_and_motion": "O 92%; stretches Mn–O"}], "bulk_modulus_GPa": 126, "percent_change_of_axes_for_1_percent_of_volume": {"a": 0.23, "c": 0.54}}, "structure": {"cell": {"a": 3.981, "c": 7.709}, "sites": [["Ba", "1a", 0, 0, 0], ["Nd", "1b", 0, 0, 0.5], ["Mn", "2h", 0.5, 0.5, 0.2614], ["O", "1c", 0.5, 0.5, 0], ["O", "4i", 0, 0.5, 0.3057]], "relaxed_in": "r²SCAN+U (U = 1.7 eV on Mn)", "starting_structure": "a calculated one from the Materials Project"}, "ground_state": {"method": "r²SCAN+U", "program": "our DFT code", "energy_above_hull_meV_per_atom": 0, "magnetic_order_without_4f_moments": "antiferromagnetic", "kind_of_order_is_decided_in_this_method": false}, "notes_on_the_results": {"notes": ["In frozen waves, with the same functional and other k-points, the mode nearest to the one at 178 cm⁻¹ lies at 191, so that frequency is doubtful.", "If it's really a metal, free electrons largely hide the infrared lines.", "Its harmonic spectrum, by frozen waves, has a mode of 118i cm⁻¹ at M, so the crystal may distort at 0 K, and all of this is for the undistorted structure. r²SCAN can invent an imaginary mode in a magnetic metal: in our test it gave a stable ferromagnet (hcp Co) a large one, in two programs.", "The remaining notes are on the crystal's structure and ground state.", "The Mn ions lie on a symmetry axis and, by a rough count from the net moment, may have their d level partly filled, and no run started from a Jahn–Teller distortion that alternates from ion to ion. So r²SCAN+U could have missed a gap that needs such a distortion, or an order of the orbitals or charges.", "The crystal comes out as a metal with its U, which suits insulators: a U favours moments, and an order of charges or orbitals that would open a gap can be missed."]}, "run_times": {"this_property": ["Our DFT code, r²SCAN+U relaxation in a fixed cell, 5 runs (9 atoms, 810 k-points, spin-polarised): from 26 s (2 steps) to 40 s (3 steps) on 16 vCPUs (AMD EPYC), summing to 2.6 min.", "Our DFT code, r²SCAN+U finite-difference Γ-point phonons with their ground state, 3 runs (9 atoms, 810 k-points, spin-polarised): 11 to 13 min each on 16 vCPUs (Intel Xeon), summing to 36 min.", "Together these used 10 vCPU-hours."]}}